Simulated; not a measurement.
{"formula": "ScAl", "space_group": "Pm-3m", "property": "orbital make-up of the electronic states", "method": {"name": "r²SCAN, with Löwdin's projections of the states", "program": "our DFT code", "known_error": "In our tests on 61 crystals, our DFT code and VASP agreed within 0.05 eV on a centre and 1 point on a share nine times in ten, but another choice of orbitals often changes a share by 10 to 60% of itself, and typically moves a centre by 0.1 eV, or by 0.3 for an early metal's d and 0.7 for a metal's p."}, "notes": ["Our DFT code projects the states on free atoms' orbitals, made orthogonal by Löwdin's method, and our own script averages over energy, so counts and shares are approximate.", "A shell's centre is the mean energy of the middle 80% of its filled states, over all its element's atoms, and its marks are the means around their 10% and 90% points. Its count includes its share of the bonds, so a formally empty shell has one too.", "Energies are from the Fermi level, and states are counted down to −17 eV. A shell may have gaps between its marks, so its centre is a mean and needn't be a level. Weight in a distant band can pull a mark far out, and the centre too.", "Densities of states are of both spins, and are converged to about 5%, except beside narrow peaks and in dips. Those at the Fermi level are averaged over about 0.1 eV, so beside a steep edge they take in its tail.", "The rest of the states lies in shells that aren't named, such as most elements' outer s, or in no orbital, as between the atoms. Most metals' empty p shells aren't projected on, so their neighbours' counts and shares take in part of that weight.", "The d shell of Sc is wide enough to take in part of the neighbours' states, so its weight in the filled states and at the Fermi level can be too high.", "The remaining notes are on the crystal's structure and ground state.", "A real form can lie above another if it is made at high pressure or temperature. DFT can also misrank two forms, as r²SCAN puts rutile above anatase, and hcp Co above bcc."], "caution": "The crystal's structure or ground state is in some doubt; see the notes after the results.", "values": {"filled_shells": {"Sc 3d": {"electrons_per_atom": 2.0, "centre_eV": -1.92, "lower_mark_eV": -4.9, "upper_mark_eV": -0.4}, "Al 3p": {"electrons_per_atom": 2.4, "centre_eV": -2.76, "lower_mark_eV": -5.9, "upper_mark_eV": -1.1}}, "states_at_the_fermi_level_per_eV_per_atom": 0.36, "mean_states_per_eV_per_atom_in_ranges_from_the_fermi_level": {"−1.5 to 0 eV": 0.47, "−0.3 to 0 eV": 0.35, "0 to 0.3 eV": 0.41, "0 to 1.5 eV": 1.08}, "shares_at_the_fermi_level_percent": {"Sc 3d": 74, "Al 3p": 13, "the rest": 13}, "states_at_the_fermi_level_per_eV_per_atom_of_its_element": {"Sc 3d": 0.53, "Al 3p": 0.093}}, "structure": {"cell": {"a": 3.37}, "sites": [["Sc", "1a", 0, 0, 0], ["Al", "1b", 0.5, 0.5, 0.5]], "relaxed_in": "r²SCAN", "starting_structure": "a calculated one from the Materials Project"}, "ground_state": {"method": "r²SCAN", "program": "our DFT code", "energy_above_hull_meV_per_atom": 7, "magnetic_order": "none"}, "notes_on_the_results": {"notes": ["Within 1.5 eV of the Fermi level the density of states, per eV and atom and averaged over about 0.1 eV, is highest (1.63) at +1.10 eV. Within 1.5 eV of the Fermi level it is lowest (0.35) at −0.10 eV.", "The remaining notes are on the crystal's structure and ground state.", "The crystal lies 7 meV per atom above another structure of this formula, one from OQMD in space group Pbam."]}, "run_times": {"this_property": ["Our DFT code, r²SCAN single point with density of states (2 atoms, 11×11×11 k-mesh, 19×19×19 k-mesh for the density of states): 2 s on 4 vCPUs (AMD EPYC)."]}}